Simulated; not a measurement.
{"formula": "C5H6LiN3O3", "space_group": "P2_1/c", "property": "orbital make-up of the electronic states", "method": {"name": "r²SCAN+rVV10, with Löwdin's projections of the states", "program": "our DFT code", "known_error": "In our tests on 61 crystals, our DFT code and VASP agreed within 0.05 eV on a centre and 1 point on a share nine times in ten, but another choice of orbitals often changes a share by 10 to 60% of itself, and typically moves a centre by 0.1 eV, or by 0.3 for an early metal's d and 0.7 for a metal's p."}, "notes": ["Our DFT code projects the states on free atoms' orbitals, made orthogonal by Löwdin's method, and our own script averages over energy, so counts and shares are approximate.", "A shell's centre is the mean energy of the middle 80% of its filled states, over all its element's atoms, and its marks are the means around their 10% and 90% points. Its count includes its share of the bonds, so a formally empty shell has one too.", "What a shell has below the lowest energy that is counted, as in the 2s bands of N, O and F, is left out, so its count can be short.", "Energies are from the valence-band top, and states are counted down to −12 eV. A shell may have gaps between its marks, so its centre is a mean and needn't be a level. Weight in a distant band can pull a mark far out, and the centre too.", "The shares of the highest filled and the lowest empty state are means over any states that are degenerate with them. Those within 0.3 eV can differ, since a flatter band nearby can outweigh that state.", "The rest of the states lies in shells that aren't named, such as most elements' outer s, or in no orbital, as between the atoms. Most metals' empty p shells aren't projected on, so their neighbours' counts and shares take in part of that weight.", "The remaining notes are on the crystal's structure and ground state.", "The gap in r²SCAN+rVV10 is typically 20 to 30% too narrow, by our tests."], "structure": {"cell": {"a": 14.225, "b": 3.459, "c": 13.005, "beta": 106.45}, "sites": [["Li", "4e", 0.0669, 0.105, 0.4407], ["C", "4e", 0.1624, 0.6446, 0.1479], ["C", "4e", 0.2465, 0.5359, 0.1052], ["C", "4e", 0.2907, 0.2113, 0.4618], ["C", "4e", 0.3475, 0.5777, 0.1635], ["C", "4e", 0.3886, 0.1737, 0.5189], ["O", "4e", 0.0604, 0.5936, 0.3522], ["O", "4e", 0.078, 0.5733, 0.088], ["O", "4e", 0.1805, 0.7022, 0.7397], ["N", "4e", 0.2211, 0.1068, 0.5065], ["N", "4e", 0.376, 0.7194, 0.2635], ["N", "4e", 0.4176, 0.033, 0.618], ["H", "4e", -0.0077, 0.6268, 0.3123], ["H", "4e", 0.1014, 0.6681, 0.3046], ["H", "4e", 0.2676, 0.1725, 0.8812], ["H", "4e", 0.3218, 0.6691, 0.791], ["H", "4e", 0.4455, 0.2605, 0.4827], ["H", "4e", 0.4472, 0.8021, 0.2964]], "relaxed_in": "r²SCAN+rVV10", "starting_structure": "a measured one from the Crystallography Open Database"}, "values": {"filled_shells": {"C 2p": {"electrons_per_atom": 2.3, "centre_eV": -5.53, "lower_mark_eV": -9.5, "upper_mark_eV": -0.9}, "O 2p": {"electrons_per_atom": 4.9, "centre_eV": -3.57, "lower_mark_eV": -7.7, "upper_mark_eV": -1.0}, "N 2p": {"electrons_per_atom": 3.7, "centre_eV": -4.36, "lower_mark_eV": -9.1, "upper_mark_eV": -0.5}, "H 1s": {"electrons_per_atom": 0.5, "centre_eV": -6.82, "lower_mark_eV": -9.4, "upper_mark_eV": -3.9}}, "shares_within_0.3_eV_of_the_valence_band_top_percent": {"C 2p": 47, "N 2p": 46, "O 2p": 5, "the rest": 2}, "shares_within_0.3_eV_of_the_conduction_band_bottom_percent": {"C 2p": 44, "N 2p": 43, "O 2p": 8, "H 1s": 1, "the rest": 4}, "shares_of_the_highest_filled_state_percent": {"C 2p": 47, "N 2p": 47, "O 2p": 5, "the rest": 2}, "shares_of_the_lowest_empty_state_percent": {"N 2p": 47, "C 2p": 40, "O 2p": 7, "H 1s": 1, "the rest": 5}}, "ground_state": {"method": "r²SCAN+rVV10", "program": "our DFT code", "energy_above_hull_meV_per_atom": 141, "magnetic_order": "none"}, "notes_on_the_results": {"notes": ["The remaining notes are on the crystal's structure and ground state.", "Its volume ends 6% smaller than in the measured structure from which it began. The calculation leaves out thermal and zero-point expansion."]}, "run_times": {"this_property": ["Our DFT code, r²SCAN+rVV10 single point with density of states (72 atoms, 63 k-points, 320-point k-mesh for the density of states): 1.9 min on 16 vCPUs (AMD EPYC)."]}}